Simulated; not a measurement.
{"formula": "LiNbO2", "space_group": "P6_3/mmc", "property": "point defect", "of": {"defect": "S on O's site"}, "method": {"name": "r²SCAN supercell at one k-point, searched from several starting structures in PBEsol, relaxed in VASP, given its energies by single points in our DFT code, corrected for its size, and set against HSE06's band edges", "program": "VASP 6.6.1 for the supercells' structures, with our DFT code for their energies, our DFT code for the band edges and the permittivity, and pydefect 0.10.1 for the correction", "known_error": "This sort of defect wasn't checked systematically, but donors' levels deeper than 0.1 eV were 0.4 eV from measured ones on average, and anion vacancies' 0.6 eV; formation energies were 0.5 eV off for Schottky and Frenkel pairs, nearly all in halides, and a like calculation of neutral oxygen vacancies was 0.8 eV off. All those tests but the oxygen vacancies' had VASP's energies for the supercells, and not our DFT code's. The cells weren't relaxed again in our DFT code, which would usually change the energies only slightly."}, "notes": ["Charges from +2 to −2 were calculated, in a supercell of 96 atoms whose images lie 10.1 Å apart. There, at one mean-value k-point, away from Γ, VASP relaxed 13 defect structures with PBEsol, and then, with r²SCAN, the best at each charge that the defect held. A relaxation stops, often at its first step in the second functional, once it is predicted to gain under 4 meV more in the first or 8 meV in the second, and that gain is counted. One that runs out of steps may have up to 50 meV left. The size correction (after Kumagai and Oba) uses a static permittivity of 8.8 to 17.8 by axis.", "O₂ is taken as no richer than at 1000 K and 1 bar, and all else is at 0 K.", "An electron that might trap itself beside it wasn't sought. Only the nearest neighbours are listed, so longer bonds may be left out. In such a compound of Nb, HSE06's gap may be too wide as well as too narrow, and the levels' depths err with it. The edges' error also passes into the formation energies of charged states, and of those with a shallow or localised carrier.", "The remaining notes are on the crystal's structure and ground state.", "The gap in r²SCAN is typically 20 to 30% too narrow, by our tests."], "values": {"host_band_gap_eV": 2.4, "stable_charges": [0], "transition_levels": [], "formation_energy_with_fermi_level_at_valence_band_top_eV": {"0": 1.69}, "formation_energy_with_fermi_level_in_mid_gap_eV": 1.69, "growth_for_these_energies": {"favours_the_defect": "most", "chemical_potentials_from_elements_at_0_K_eV": {"S": -2.5, "O": -4.71}, "in_equilibrium_with": ["solid LiNbS₂ from the Materials Project"]}}, "structure": {"cell": {"a": 2.903, "c": 10.436}, "sites": [["Li", "2a", 0, 0, 0], ["Nb", "2c", "1/3", "2/3", 0.25], ["O", "4f", "1/3", "2/3", 0.6232]], "relaxed_in": "r²SCAN", "starting_structure": "a measured one from the Crystallography Open Database"}, "ground_state": {"method": "r²SCAN", "program": "our DFT code", "energy_above_hull_meV_per_atom": 0, "magnetic_order": "none"}, "notes_on_the_results": {"notes": ["Aligned by the mean electrostatic potential, HSE06's valence-band top lies 0.32 eV below r²SCAN's, and its conduction-band bottom 0.29 eV above r²SCAN's, whose gap is 1.79 eV with the supercell's settings. Unless it is said below, a deep level stays put while those edges move, so its depth changes by that edge's shift.", "The formation energies and levels are from single points in our DFT code with r²SCAN, at the same k-point, on the structures that VASP relaxed: the perfect cell's and the defect's at a charge of 0. The elements' energies are our DFT code's too, as the chemical potentials are. The structures, the spins and the orbitals that decide which states count are VASP's. So are r²SCAN's own gap and band edges above.", "The defect is neutral at every Fermi level, with no level in the gap.", "At a charge of 0, it has 3 Li at 2.24 Å and 3 Nb at 2.39 Å, where O had 3 Li at 2.11 Å and 3 Nb at 2.14 Å, and lies 0.3 Å off the site."]}, "run_times": {"this_property": ["Our DFT code, r²SCAN single point, 3 runs: from 3 s (8 atoms, 192 k-points) to 32 s (96 atoms, 1 k-point) on 4 vCPUs (Intel Xeon), summing to 65 s.", "Our DFT code, HSE06 single point with band energies (8 atoms, 192 k-points, bands at 2 k-points): 14 s on 16 vCPUs (AMD EPYC).", "Our DFT code, r²SCAN single point with band energies (8 atoms, 300 k-points, bands at 4 k-points): 3 s on 4 vCPUs (Intel Xeon).", "Our DFT code, r²SCAN DFPT Γ-point phonons, permittivity and Born charges with their ground state (8 atoms, 243 k-points, 400-point k-mesh for the field's response in a reduced basis): 27 s on 16 vCPUs (AMD EPYC).", "pydefect, finite-size charge corrections, 20 runs: 2 to 5 s each on 4 vCPUs, summing to 57 s.", "Its runs, timed or not, include those on the perfect crystal, and any on an element, but not those behind its hull of competing phases."]}}